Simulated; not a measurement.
{"formula": "C14H14Cu2I2N4", "space_group": "P-1", "property": "effective masses", "method": {"name": "r²SCAN+rVV10 without spin–orbit coupling or phonons, as the bare bands' conductivity masses, averaged over each edge's carriers at 300 K", "program": "The DFT code and BoltzTraP2 26.3.1"}, "notes": ["A carrier's mass is the harmonic mean over directions.", "The distance to the next band is the least at one k-point, among the states within 0.1 eV of the edge.", "A density-of-states mass gives the effective density of states at 300 K, and can lie under the conductivity mass where a band isn't parabolic.", "Spin–orbit coupling on its heavy atoms can change the masses markedly.", "Coordinates of k are in the reciprocal axes of the conventional cell.", "The remaining notes are on the crystal's structure and ground state.", "r²SCAN binds monovalent Cu in halides too weakly against divalent Cu and the metal, by 0.3 to 0.5 eV for each Cu atom in our tests against measurement. So it makes the real CuCl, CuBr and CuI unstable, and halides with less Cu too stable.", "r²SCAN+rVV10 puts Cu's and Ag's filled d levels too high, so such a compound's gap is typically 0.6 to 1.1 eV too narrow, and can close."], "caution": "Some of these results are doubtful; see the notes after them.", "values": {"electron_mass_mₑ": 2.0, "electron_masses_by_direction_mₑ": {"at 6° from [101]": 0.88, "at 11° from [10−1]": 4.2, "at 6° from the normal to the ac plane": 8.3}, "electron_mass_within_layers_mₑ": 2.3, "electron_density_of_states_mass_mₑ": 4.2, "effective_density_of_conduction_states_at_300_K_per_cm3": 2.1e+20, "conduction_bottom_at": "near k = (0.11, −0.17, 0.39)", "distance_to_the_next_conduction_band_eV": 0.38, "hole_mass_mₑ": 9.3, "hole_masses_by_direction_mₑ": {"at 7° from a": 5.5, "at 14° from the normal to the ab plane": 8.9, "at 22° from [01−1]": 36}, "hole_mass_within_layers_mₑ": 6.9, "hole_density_of_states_mass_mₑ": 7.8, "effective_density_of_valence_states_at_300_K_per_cm3": 5.4e+20, "valence_top_at": "zone-boundary point k = (0.5, 0, 0)", "distance_to_the_next_valence_band_eV": 0.11}, "structure": {"cell": {"a": 7.659, "b": 8.025, "c": 8.108, "alpha": 117.74, "beta": 89.98, "gamma": 109.75}, "sites": [["Cu", "2i", 0.1635, 0.397, 0.3694], ["C", "2i", 0.0423, 0.0198, 0.9226], ["C", "2i", 0.1561, 0.0117, 0.3183], ["C", "2i", 0.3165, 0.0589, 0.6138], ["C", "2i", 0.3119, 0.1197, 0.4789], ["C", "2i", 0.3869, 0.6605, 0.2271], ["C", "2i", 0.4676, 0.1754, 0.7657], ["C", "2i", 0.4669, 0.283, 0.4939], ["N", "2i", 0.099, 0.1061, 0.2519], ["N", "2i", 0.3831, 0.611, 0.3651], ["H", "2i", 0.0881, 0.182, 0.9673], ["H", "2i", 0.0874, 0.8461, 0.2553], ["H", "2i", 0.1635, 0.9744, 0.8992], ["H", "2i", 0.204, 0.9239, 0.5989], ["H", "2i", 0.2656, 0.5695, 0.1119], ["H", "2i", 0.477, 0.1387, 0.8774], ["H", "2i", 0.4749, 0.3228, 0.3825], ["I", "2i", 0.1418, 0.5501, 0.7432]], "relaxed_in": "r²SCAN+rVV10", "starting_structure": "a measured one from the Crystallography Open Database"}, "ground_state": {"method": "r²SCAN+rVV10", "program": "dft", "energy_above_hull_meV_per_atom": 225, "magnetic_order": "none"}, "notes_on_the_results": {"notes": ["The gap of these bands, 1.27 eV, is well under HSE06's with spin–orbit coupling, 2.24, so their edges may be other states than the real ones, or have other shapes."], "on_the_method": {"known_error": "We have no test on bands as narrow as its holes', whose masses depend strongly on the functional, and whose real carriers often hop as small polarons."}}, "run_times": {"this_property": ["r²SCAN+rVV10 single point with band energies, 6 runs (36 atoms, 3×3×3 k-mesh): from 7 s (bands at 1 k-point) to 41 s (bands at 320 k-points) on 16 vCPUs (AMD EPYC), summing to 2.6 min.", "BoltzTraP2, band interpolation and Boltzmann transport (36 atoms, 7 bands, 599 irreducible k-points): 9 s on 4 vCPUs (AMD EPYC).", "Together these used 43 vCPU-minutes."]}}